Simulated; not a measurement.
{"title": "SiH₄(g) + Cl* → SiH₃* + HCl(g), at a surface Ge atom on Cl-covered Ge(110)", "sort": "exchange with a surface group", "process": "epitaxy on Ge from the vapour, or its doping, pretreatment or contamination", "equation": "SiH₄(g) + Cl* → SiH₃* + HCl(g)", "surface": "Cl-covered Ge(110): unreconstructed. Each dangling bond bears Cl. That layer is crowded, so taking an atom from it also relieves strain. The site is a surface Ge atom. In the equation, * marks a group on the surface.", "molecules": ["silane"], "series": [{"series": "exchange with a surface group, as the reaction changes (crystal: Ge; face: (110); cover of the other sites: Cl; at a surface Ge atom)", "what_changes": "the reaction", "here": "SiH₄(g) + Cl* → SiH₃* + HCl(g)"}, {"series": "exchange with a surface group, as the crystal changes (reaction: SiH₄(g) + Cl* → SiH₃* + HCl(g); face: (110); cover of the other sites: Cl)", "what_changes": "the crystal", "here": "Ge, at a surface Ge atom"}, {"series": "exchange with a surface group, as the face changes (reaction: SiH₄(g) + Cl* → SiH₃* + HCl(g); crystal: Ge; cover of the other sites: Cl; at a surface Ge atom)", "what_changes": "the face", "here": "(110)"}], "method": {"slab": "The slab has 5 atomic layers, and was built at the bulk's r²SCAN+rVV10 lattice constants. Its lowest layer is held, as is the underside's ending of H. The top's reconstruction and cover were chosen, and weren't tested against others. For this record DFT relaxed all but the 24 held atoms of the slab's 84 (Ge₆₀H₁₂Cl₁₂), in a periodic cell of 12.00 by 11.31 Å at 90° (1.36 nm²) that is 27.5 Å high.", "dft": "Plane-wave PAW DFT in our DFT code, with a cutoff of 510 eV (around which the plane waves fade out), a 2×2 mesh of k-points shifted from Γ by 0.5 and 0.5 of a step, Gaussian smearing of 0.02 eV and a dipole correction. Each gas is one molecule in a box, at the same cutoff. Structures were converged on r²SCAN+rVV10's own forces, to 0.03 eV/Å unless a doubt says otherwise, by our optimiser, in which a learned potential only chooses the next point. Each energy is then a single point with a search for lower electronic states, magnetic ones included. The values in HSE06-D3(BJ), rev-vdW-DF2, RPBE and ωB97M-V are such single points on r²SCAN+rVV10's structures, and not those methods' own minima or saddles. RPBE has no dispersion term, so can put a state that dispersion binds, as it does a large adsorbed molecule, far too high.", "search": "Paths were searched with the potential PET-MAD (PET-MAD-S 1.6, learned from r²SCAN without spin), with D3(BJ) added. From 1 choice of reacting atoms it relaxed 100 poses with the bonds half made, tried to climb from 6 of them to saddles, and drove the bonds from 10 other starts, and found 16 paths, repeats included. One of the lowest paths was then tried in DFT. Each saddle has a negative curvature in DFT, and was followed down on both sides. A lower path, or another reaction altogether, may exist. Any barrier between the gas and the path's start wasn't searched for in DFT.", "clusters": "A value “on a cluster” is the slab's in ωB97M-V, plus the named method's less ωB97M-V's on H13ClGe4Si, which is cut from each structure around the reacting atoms, with H on its 9 cut bonds. A gas is its own cluster. Those runs are our DFT code's, all-electron and scalar-relativistic, with the functionals in x2c-TZVPPall with added diffuse functions, and with no counterpoise correction. CCSD(T) is on restricted Hartree–Fock orbitals, with a frozen core and frozen natural orbitals, in x2c-TZVPPall, and MP2 adds the step to x2c-QZVPPall with diffuse functions, without extrapolating. Whatever the cluster leaves out, such as most of a molecule's binding by dispersion, stays the hybrid's. As a test of the cut, the change from r²SCAN+rVV10 to ωB97M-V in the barrier differs by 0.08 eV between cluster and slab, or 3% of that value.", "zero_point_terms": "They are harmonic, from the vibrations of 10 atoms at and around the reacting bonds, with all the others held. Each is for r²SCAN+rVV10's own states, and needn't suit a method whose value is between others.", "warnings": "The optimiser's points go through the program's interface for dynamics, which can warn of a trajectory's energy whenever the search jumps to an unrelated structure. A real change of electronic state at a given structure shows against its single point, and is then listed as a doubt."}, "known_errors": ["This sort of step hasn't been checked against measurements. Where 17 of our saddles' energies from the gas were set against experiments, mostly for small molecules on silicon and metals, r²SCAN+rVV10 was off by 0.38 eV on average (70% of their mean size), and too low in 16. On the same structures the error was 0.30 eV (55%) in rev-vdW-DF2, 0.28 eV (51%) in RPBE.", "In 94 random steps of this kind, a second search with two to four times the tries found a path more than 0.1 eV lower, or one with no barrier, in 6, where barriers averaged 1.0 eV. Six slower ones hadn't ended, and neither search can find a mechanism that wasn't among its routes.", "On our structures, mostly of non-metals, VASP's single points repeated 133 of r²SCAN+rVV10's barriers to 0.008 eV on average (1% of their mean size), and 159 reaction energies to 0.012 eV (1%). A finer k-mesh moved such values by under 0.01 eV on average (under 1%), and by 0.17 eV at most.", "Energies are electronic ones, extrapolated to no smearing, with no zero-point, thermal or entropy terms and no spin–orbit coupling. They hold for this slab and coverage, and the slab's size wasn't varied for this case."], "reacting_bonds": {"site_and_mechanism": "the two bonds swap partners", "bonds_to_form": ["Si85–Ge8", "H86–Cl83"], "bonds_to_break": ["Si85–H86", "Ge8–Cl83"]}, "outcome": "One saddle was found on the path.", "values": [{"quantity": "barrier", "definition": "The energy of the saddle less that of the path's start.", "eV": {"r²SCAN+rVV10": 2.58, "CCSD(T) on a cluster": 2.81, "HSE06-D3(BJ)": 2.57, "rev-vdW-DF2": 2.38, "RPBE": 3.19, "ωB97M-V": 2.82}, "agreement": "The slab's 4 methods with dispersion span 0.44 eV, or 17% of r²SCAN+rVV10's value.", "zero_point_term_to_add_eV": {"r²SCAN+rVV10": -0.05}}, {"quantity": "saddle's energy from the gas", "definition": "The energy of the saddle less that of the reactants apart. It's negative where the saddle lies below the gas's level.", "eV": {"r²SCAN+rVV10": 2.38, "CCSD(T) on a cluster": 2.61, "HSE06-D3(BJ)": 2.4, "rev-vdW-DF2": 2.11, "RPBE": 3.24, "ωB97M-V": 2.62}, "agreement": "The slab's 4 methods with dispersion agree on the sign, and span 0.51 eV, or 21% of r²SCAN+rVV10's value. RPBE, without dispersion, has the same sign as r²SCAN+rVV10.", "zero_point_term_to_add_eV": {"r²SCAN+rVV10": -0.03}}, {"quantity": "reverse barrier", "definition": "The energy of the saddle less that of the path's end.", "eV": null, "withheld_because": ["The path's end lies far above the products apart, with the same bonds, so it's a strained form, and not the product at rest."]}, {"quantity": "largest rise", "definition": "Each method's own largest rise from one state to a later one, between the reactants and the products, among the states that it calculated. In r²SCAN+rVV10 it's from the path's start to the saddle.", "eV": {"r²SCAN+rVV10": 2.58, "CCSD(T) on a cluster": 2.81, "HSE06-D3(BJ)": 2.57, "rev-vdW-DF2": 2.38, "RPBE": 3.24, "ωB97M-V": 2.82}, "agreement": "The slab's 4 methods with dispersion span 0.44 eV, or 17% of r²SCAN+rVV10's value.", "zero_point_term_to_add_eV": {"r²SCAN+rVV10": -0.05}}, {"quantity": "adsorption energy", "definition": "The energy of the path's start less that of the reactants apart. It's negative where the gas binds, before it reacts. Only places near the reacting sites were searched.", "eV": {"r²SCAN+rVV10": -0.2, "CCSD(T) on a cluster": -0.2, "HSE06-D3(BJ)": -0.17, "rev-vdW-DF2": -0.27, "RPBE": 0.04, "ωB97M-V": -0.2}, "agreement": "The slab's 4 methods with dispersion agree on the sign, and span 0.10 eV, or 50% of r²SCAN+rVV10's value. RPBE, without dispersion, has the opposite sign to r²SCAN+rVV10.", "zero_point_term_to_add_eV": {"r²SCAN+rVV10": 0.02}}, {"quantity": "reaction energy", "definition": "The energy of the products apart less that of the reactants apart. It's negative where the step releases energy. The surface after was relaxed from this path's end, and may not be in its lowest form.", "eV": {"r²SCAN+rVV10": 0.07, "CCSD(T) on a cluster": -0.04, "HSE06-D3(BJ)": 0.03, "rev-vdW-DF2": -0.06, "RPBE": 0.18, "ωB97M-V": 0.02}, "agreement": "The slab's 4 methods with dispersion disagree on the sign, and span 0.13 eV. RPBE, without dispersion, has the same sign as r²SCAN+rVV10. CCSD(T) on a cluster has the opposite sign to r²SCAN+rVV10.", "zero_point_term_to_add_eV": {"r²SCAN+rVV10": 0.0}}, {"quantity": "reaction energy before anything leaves", "definition": "The energy of the path's end less that of the reactants apart.", "eV": null, "withheld_because": ["The path's end lies far above the products apart, with the same bonds, so it's a strained form, and not the product at rest."]}, {"quantity": "desorption energy of what leaves", "definition": "The energy of the products apart less that of the path's end. It includes the surface's relaxation afterwards, and no barrier to it was searched for.", "eV": null, "withheld_because": ["The path's end lies far above the products apart, with the same bonds, so it's a strained form, and not the product at rest."]}], "rate_constants": {"about": "log₁₀ of rates in s⁻¹ over one saddle at one site, by harmonic transition-state theory. Each takes its method's energies, and r²SCAN+rVV10's quantum vibrations of the atoms that the zero-point terms cover, with those under 50 cm⁻¹ raised to that. The spread is that of the methods with dispersion. It isn't the whole error, since tunnelling, other paths, anharmonic motion and the other atoms' entropy are left out. None is given where a barrier is too low for the theory, or from a molecule that the method binds by under 3kT. They haven't been checked against measurements, and aren't rates of growth or etching.", "tables": [{"of": "From the gas over the saddle. It's for a free site and an ideal gas at 1 Torr, and holds while adsorbed molecules mostly desorb again. None is given where they would mostly fill the site.", "rates": [{"celsius": 300, "log10_per_second": {"r²SCAN+rVV10": -18.4, "CCSD(T) on a cluster": -20.5, "HSE06-D3(BJ)": -18.6, "rev-vdW-DF2": -16.1, "RPBE": -26.0, "ωB97M-V": -20.5}, "spread_in_decades": 4.4}, {"celsius": 400, "log10_per_second": {"r²SCAN+rVV10": -15.3, "CCSD(T) on a cluster": -17.0, "HSE06-D3(BJ)": -15.4, "rev-vdW-DF2": -13.3, "RPBE": -21.7, "ωB97M-V": -17.0}, "spread_in_decades": 3.7}, {"celsius": 500, "log10_per_second": {"r²SCAN+rVV10": -12.9, "CCSD(T) on a cluster": -14.4, "HSE06-D3(BJ)": -13.0, "rev-vdW-DF2": -11.2, "RPBE": -18.5, "ωB97M-V": -14.4}, "spread_in_decades": 3.2}]}, {"of": "From the path's start over the saddle. The molecule can desorb instead, so this doesn't rank gases by how readily they react.", "rates": [{"celsius": 300, "log10_per_second": {"r²SCAN+rVV10": -11.8, "CCSD(T) on a cluster": -13.9, "HSE06-D3(BJ)": null, "rev-vdW-DF2": -10.0, "RPBE": null, "ωB97M-V": -13.9}}, {"celsius": 400, "log10_per_second": {"r²SCAN+rVV10": null, "CCSD(T) on a cluster": -10.3, "HSE06-D3(BJ)": null, "rev-vdW-DF2": -7.0, "RPBE": null, "ωB97M-V": -10.3}}, {"celsius": 500, "log10_per_second": {"r²SCAN+rVV10": null, "CCSD(T) on a cluster": null, "HSE06-D3(BJ)": null, "rev-vdW-DF2": -4.7, "RPBE": null, "ωB97M-V": null}}]}]}, "states": {"about": "All of these are r²SCAN+rVV10's, unless a key names another method. An atom's number is its place in the cell, and a bonded neighbour is any atom within about 1.3 times the sum of the covalent radii, which at a saddle can be a mere contact. Energies count from the surface before the step, with any arriving gas far away. An imaginary wavenumber is from DFT's curvature along a direction that the optimiser's model gave, so its size is a lower limit. Stiff vibrations are the harmonic ones above 1300 cm⁻¹, of the atoms around the reacting bonds alone. Bader's charges are left out where their basins were doubtful, and on a slab with covalent bonds between like atoms, where their signs can mislead. Löwdin's are on another scale, and are too positive by the electrons that their orbitals miss, as their mean shows. A slab's gap and edges are those of the whole thin slab at its k-points, surface states and underside included, so they aren't the material's own. Those points omit Γ, so they can overstate even the slab's gap, and serve only to compare states. Where a molecule has no bound empty level, its LUMO is a state of its box. The dipole is the whole cell's, and is positive where its positive end is on top.", "in_order": [{"state": "the surface before the step", "is": "a minimum", "lengths_Å": {"Ge8–Cl83": 2.14}, "bonded_neighbours_Å": {"Ge8": "Cl83 2.14, Ge5 2.41, Ge4 2.41, Ge20 2.43", "Cl83": "Ge8 2.14"}, "loewdin_charges_e": {"Ge8": 0.3, "Cl83": -0.18, "mean of all atoms": 0.03}, "gap_eV": {"r²SCAN+rVV10": 1.99, "HSE06-D3(BJ)": 2.4}, "band_edges_from_the_vacuum_eV": {"r²SCAN+rVV10": {"highest_filled": -6.7, "lowest_empty": -4.71}, "HSE06-D3(BJ)": {"highest_filled": -6.96, "lowest_empty": -4.56}}, "dipole_e_Å": -1.37}, {"state": "the arriving gas", "is": "a molecule of SiH₄", "lengths_Å": {"Si85–H86": 1.48}, "stiff_vibrations_per_cm": [2237, 2242, 2243, 2244], "bonded_neighbours_Å": {"Si85": "H88 1.48, H87 1.48, H86 1.48, H89 1.48", "H86": "Si85 1.48"}, "loewdin_charges_e": {"Si85": 0.56, "H86": -0.08, "mean of all atoms": 0.05}, "homo_lumo_gap_eV": {"r²SCAN+rVV10": 8.81, "HSE06-D3(BJ)": 9.0}}, {"state": "the path's start", "is": "a minimum", "energy_eV": -0.2, "lengths_Å": {"Si85–Ge8": 5.29, "H86–Cl83": 3.48, "Si85–H86": 1.48, "Ge8–Cl83": 2.14}, "stiff_vibrations_per_cm": [2225, 2227, 2233, 2243], "bonded_neighbours_Å": {"Ge8": "Cl83 2.14, Ge20 2.40, Ge4 2.41, Ge5 2.41", "Cl83": "Ge8 2.14", "Si85": "H86 1.48, H89 1.48, H87 1.48, H88 1.48", "H86": "Si85 1.48"}, "loewdin_charges_e": {"Ge8": 0.28, "Cl83": -0.19, "Si85": 0.54, "H86": -0.08, "mean of all atoms": 0.03}, "gap_eV": {"r²SCAN+rVV10": 1.91, "HSE06-D3(BJ)": 2.32}, "dipole_e_Å": -1.39}, {"state": "the saddle", "is": "a saddle", "energy_eV": 2.38, "lengths_Å": {"Si85–Ge8": 2.76, "H86–Cl83": 1.65, "Si85–H86": 1.79, "Ge8–Cl83": 3.17}, "angles_deg": {"H86–Si85–Ge8": 39, "Cl83–Ge8–Si85": 62, "Si85–H86–Cl83": 125, "Ge8–Cl83–H86": 24}, "imaginary_wavenumber_per_cm": 604, "stiff_vibrations_per_cm": [2267, 2302, 2324], "bonded_neighbours_Å": {"Ge8": "H86 1.79, Ge5 2.41, Ge4 2.41, Ge20 2.50, Si85 2.76", "Cl83": "H86 1.65", "Si85": "H89 1.47, H87 1.47, H88 1.47, H86 1.79, Ge8 2.76", "H86": "Cl83 1.65, Ge8 1.79, Si85 1.79"}, "loewdin_charges_e": {"Ge8": 0.09, "Cl83": -0.3, "Si85": 0.63, "H86": 0.09, "mean of all atoms": 0.03}, "gap_eV": {"r²SCAN+rVV10": 1.79, "HSE06-D3(BJ)": 2.2}, "dipole_e_Å": -1.07}, {"state": "the path's end", "is": "a minimum", "energy_eV": 1.65, "lengths_Å": {"Si85–Ge8": 2.46, "H86–Cl83": 1.3, "Si85–H86": 3.07, "Ge8–Cl83": 3.27}, "stiff_vibrations_per_cm": [2259, 2278, 2300, 2690], "bonded_neighbours_Å": {"Ge8": "Ge4 2.41, Ge5 2.42, Ge20 2.51, Si85 2.46", "Cl83": "H86 1.30", "Si85": "H88 1.47, H87 1.47, H89 1.48, Ge8 2.46", "H86": "Cl83 1.30"}, "loewdin_charges_e": {"Ge8": -0.01, "Cl83": -0.1, "Si85": 0.52, "H86": 0.23, "mean of all atoms": 0.03}, "gap_eV": {"r²SCAN+rVV10": 1.77, "HSE06-D3(BJ)": 2.18}, "dipole_e_Å": -1.11}, {"state": "the surface after the step", "is": "a minimum", "lengths_Å": {"Si85–Ge8": 2.43}, "stiff_vibrations_per_cm": [2248, 2274, 2310], "bonded_neighbours_Å": {"Ge8": "Ge5 2.43, Ge4 2.43, Ge20 2.47, Si85 2.43", "Si85": "H88 1.47, H87 1.48, H89 1.48, Ge8 2.43"}, "loewdin_charges_e": {"Ge8": -0.02, "Si85": 0.5, "mean of all atoms": 0.03}, "gap_eV": {"r²SCAN+rVV10": 1.89, "HSE06-D3(BJ)": 2.29}, "band_edges_from_the_vacuum_eV": {"r²SCAN+rVV10": {"highest_filled": -6.41, "lowest_empty": -4.52}, "HSE06-D3(BJ)": {"highest_filled": -6.64, "lowest_empty": -4.35}}, "dipole_e_Å": -1.16}, {"state": "the leaving gas", "is": "a molecule of HCl", "lengths_Å": {"H86–Cl83": 1.28}, "stiff_vibrations_per_cm": [2973], "bonded_neighbours_Å": {"Cl83": "H86 1.28", "H86": "Cl83 1.28"}, "loewdin_charges_e": {"Cl83": -0.19, "H86": 0.28, "mean of all atoms": 0.05}, "homo_lumo_gap_eV": {"r²SCAN+rVV10": 7.77, "HSE06-D3(BJ)": 8.29}}]}, "structures": {"about": "Positions in Å of the reacting groups and the atoms that hold them, with the vacuum along +z. The slab is periodic in its plane, so two bonded atoms may be printed a cell apart. The minima and saddles are r²SCAN+rVV10's.", "the path's start": "Ge4 2.00 4.32 15.22; Ge5 6.00 4.32 15.22; Ge8 4.00 5.65 15.04; Ge20 4.00 7.10 13.13; Cl83 4.00 6.91 16.78; Si85 4.01 6.33 20.29; H86 3.99 4.98 19.68; H87 5.23 7.06 19.84; H88 2.81 7.09 19.86; H89 4.03 6.22 21.76", "the saddle": "Ge4 1.92 4.20 15.18; Ge5 6.08 4.20 15.17; Ge8 4.00 5.40 15.26; Ge20 4.00 7.05 13.38; Cl83 3.99 8.38 16.36; Si85 4.01 5.80 17.99; H86 4.00 6.73 16.46; H87 5.25 6.49 18.39; H88 2.77 6.48 18.40; H89 4.01 4.37 18.31", "the path's end": "Ge4 1.97 4.21 14.90; Ge5 5.90 4.22 15.09; Ge8 3.90 5.53 15.49; Ge20 3.98 7.04 13.47; Cl83 4.39 8.27 17.20; Si85 3.75 5.47 17.94; H86 5.60 7.81 17.24; H87 5.08 5.77 18.50; H88 2.71 6.37 18.46; H89 3.39 4.06 18.21"}, "run_times": ["relaxations with the learned potential PET-MAD and D3(BJ) (84 atoms): 39 s on 8 vCPUs (AMD EPYC).", "search for the step's paths with the learned potential PET-MAD and D3(BJ) (89 atoms): 1,061 s on 16 vCPUs (AMD EPYC).", "r²SCAN+rVV10 relaxation in our DFT code, with the learned potential PET-MAD choosing the steps, 4 runs (84 to 89 atoms): 73 to 161 s each on 16 vCPUs (AMD EPYC).", "r²SCAN+rVV10 single point in our DFT code, with a search for lower electronic states, 7 runs (84 to 89 atoms): 132 to 271 s each on 16 vCPUs (AMD EPYC, AMD EPYC 9755, Intel Xeon, Intel Xeon 6975P-C).", "r²SCAN+rVV10 relaxation of a molecule in our DFT code, with the learned potential PET-MAD choosing the steps, 2 runs (2 to 5 atoms): 19 s each on 8 vCPUs (AMD EPYC).", "r²SCAN+rVV10 single point of a molecule in our DFT code, with a search for lower electronic states, 2 runs (2 to 5 atoms): 20 to 41 s each on 8 vCPUs (AMD EPYC, Intel Xeon).", "r²SCAN+rVV10 search for saddles and their ends in our DFT code, with the learned potential PET-MAD choosing the steps (89 atoms): 1,287 s on 16 vCPUs (Intel Xeon).", "rev-vdW-DF2 single point of a molecule in our DFT code, with a search for lower electronic states, 2 runs (2 to 5 atoms): 10 to 15 s each on 8 vCPUs (AMD EPYC, Intel Xeon).", "RPBE single point of a molecule in our DFT code, with a search for lower electronic states, 2 runs (2 to 5 atoms): 6 to 19 s each on 8 vCPUs (AMD EPYC, Intel Xeon).", "HSE06-D3(BJ) single point of a molecule in our DFT code, with a search for lower electronic states, 2 runs (2 to 5 atoms): 15 s each on 8 vCPUs (AMD EPYC, Intel Xeon).", "ωB97M-V single point of a molecule in our DFT code, with a search for lower electronic states, 2 runs (2 to 5 atoms): 37 to 62 s each on 8 vCPUs (AMD EPYC, Intel Xeon).", "rev-vdW-DF2 single point in our DFT code, with a search for lower electronic states (84 atoms): 103 s on 16 vCPUs (AMD EPYC).", "RPBE single point in our DFT code, with a search for lower electronic states (84 atoms): 72 s on 16 vCPUs (AMD EPYC).", "HSE06-D3(BJ) single point in our DFT code, with a search for lower electronic states (84 atoms): 20 s on one H200.", "ωB97M-V single point in our DFT code, with a search for lower electronic states (84 atoms): 62 s on one H200.", "rev-vdW-DF2 single points on 4 structures in our DFT code, with a search for lower electronic states (89 atoms): 395 s on 16 vCPUs (AMD EPYC).", "RPBE single points on 4 structures in our DFT code, with a search for lower electronic states (89 atoms): 374 s on 16 vCPUs (AMD EPYC).", "HSE06-D3(BJ) single points on 4 structures in our DFT code, with a search for lower electronic states (89 atoms): 3,907 s on 16 vCPUs (AMD EPYC).", "ωB97M-V single points on 4 structures in our DFT code, with a search for lower electronic states (89 atoms): 11,315 s on 16 vCPUs (AMD EPYC).", "r²SCAN+rVV10 force constants by finite differences in our DFT code, 5 runs (84 to 89 atoms): 500 to 2,719 s each on 16 vCPUs (AMD EPYC, Intel Xeon).", "r²SCAN+rVV10 force constants by finite differences in our DFT code, 2 runs (2 to 5 atoms): 29 to 48 s each on 8 vCPUs (AMD EPYC, Intel Xeon).", "single points of a molecule or a capped cluster in HSE06-D3(BJ), ωB97M-V, r²SCAN+rVV10, in a triple-zeta basis, in our DFT code, 7 runs (2 to 19 atoms): 3 to 56 s each on 8 vCPUs (AMD EPYC, Intel Xeon).", "CCSD(T) of a molecule or a capped cluster in a triple-zeta basis, with MP2 in a quadruple-zeta one, in our DFT code, 5 runs (14 to 19 atoms): 86 to 169 s each on 16 vCPUs (AMD EPYC 9755, Intel Xeon, Intel Xeon 6975P-C).", "CCSD(T) of a molecule or a capped cluster in a triple-zeta basis, with MP2 in a quadruple-zeta one, in our DFT code, 2 runs (2 to 5 atoms): 4 s each on 8 vCPUs (AMD EPYC)."]}